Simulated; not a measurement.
{"molecule": "CrOCl4", "what": "How tetrachlorooxochromium ionises, takes up an electron and breaks into ions, in the gas", "formula": "Cl4CrO", "about": "Each species is calculated as one molecule in vacuum, in its lowest form found. Molecules are chosen to fill series, and some have never been made.", "series": ["The ions of MOCl4, in the gas", "The ions of Cr(O)X4, in the gas", "The ions of CrOClₙ, in the gas", "Ions by the loss of O from MOCl4, in the gas", "Ions by the loss of O from Cr(O)X4, in the gas", "Ions by the loss of O from CrOClₙ, in the gas", "Ions by the loss of Cl from MOCl4, in the gas", "Ions by the loss of X from Cr(O)X4, in the gas", "Ions by the loss of Cl from CrOClₙ, in the gas"], "method": {"program": "PySCF 2.15.1, with density fitting. Our own code converges most of its orbitals, by direct minimisation, moves the atoms, and does some of its sums in a faster order.", "structures": "Relaxed in ωB97X-D3(BJ) and def2-TZVP (def2-SVP on C and H past 12 atoms), with core potentials beyond Kr, and with diffuse s and p functions for an anion. Differences of its forces gave the harmonic vibrations. Hirshfeld's charges and spins rest on spherical, spin-restricted Hartree–Fock atoms in their ground configurations, with fractional fillings.", "search": "A neutral's shapes, conformers and spins were searched with the learned potential OrbMol-v2, and then with DFT. Each ion was relaxed in its likely spins, first in def2-SVP, from the neutral's structure, from forms that the potential proposed and, with up to 8 atoms, from stretched and bent ones. It's the lowest form that any start reached, even if its bonds changed. Other isomers weren't searched for, and may lie lower.", "energies": "Differences of single points on those structures, with all electrons and scalar relativity (X2C), in x2c-TZVPPall with diffuse s, p and d functions (on H, x2c-TZVPall with a diffuse s). Each electronic state is the lowest found in ωB97X-D3(BJ), and the other methods start from it. Open shells are unrestricted, and so is a singlet where that was found to lower it. The main method is ωB97M-V, whose VV10 term is added after convergence, and B2GP-PLYP is a double hybrid. Each species has the spin that is lowest in ωB97M-V, unless all three other functionals put another lower. PBE0, and r²SCAN more so, tend to spread a hole or an extra electron too widely, which makes such ions too stable. An anion counts only if it holds its electron, in ωB97M-V and at its own structure, since the energy of one that doesn't depends on the basis.", "CCSD(T)": "On BHandHLYP's determinant of the same state, in x2c-QZVPPall with diffuse s to f functions (on H, x2c-TZVPPall with diffuse s and p). The empty orbitals are cut to the natural ones with fillings over about 10⁻⁴, and MP2 adds the rest. The valence is correlated, with the outer core of groups 1 to 12 and the filled d shell of groups 13 and 14. It isn't extrapolated to a complete basis.", "shared_terms": "Every method's value includes the same spin–orbit shift, from two-component X2C with Boettger's screening, in a split-valence basis, with 30% exact and 70% non-collinear Slater exchange, whose spin part is scaled where a transition metal's spin would otherwise change. In tests that scaling itself lowered a state by up to 0.14 eV (2% of an ionisation energy), and which states had it isn't recorded. The shift can also miss much of a degenerate level's lowering, which matters most in small radicals of heavy metals. Adiabatic values and thresholds are for 0 K, with the same unscaled zero-point energies. Vertical ones have none. An affinity is positive where the anion lies below the neutral.", "neutrals_whose_search_was_refined_in_PBE0-D3(BJ)_in_dft": ["CrCl4"]}, "checks_against_measurements": ["On 24 measured vertical ionisation energies of transition metals' compounds (d⁰ and d¹⁰ halides and oxides, metallocenes and two carbonyls), ωB97M-V is off by a mean of 0.22 eV (2.3%), which passes the limit of 5% that was set beforehand, as do its trends. It had no case like this one, so this counts as unchecked.", "On 23 measured adiabatic ionisation energies of transition metals' compounds (small oxides, carbonyls, Cp compounds and three monofluorides), ωB97M-V is off by a mean of 0.22 eV (2.9%), which passes the limit of 5% that was set beforehand, as do its trends. It had no case like this one, so this counts as unchecked.", "On 36 measured adiabatic electron affinities of transition metals' compounds (mostly oxides and carbonyls, with only two halides), ωB97M-V is off by a mean of 0.20 eV (9.8%), which passes the limit of 12% that was set beforehand, as do its trends. It had no case like this one, so this counts as unchecked.", "On 14 measured vertical detachment energies (two thirds of them of metal halides' closed-shell anions), ωB97M-V is off by a mean of 0.13 eV (2.7%), but that is too few to judge. It gave no value for 1 more. Its mean signed error is -2.0%, and its largest is 0.22 eV. Its differences between related molecules are 17% off, and 5 of the 5 that are clearly not zero have the right sign. The other methods' mean errors are PBE0-D3(BJ) 11.1% on 14, r²SCAN-D4 15.0% on 14, B2GP-PLYP-D3(BJ) 5.4% on 14, CCSD(T) 1.2% on 14.", "On 16 measured thresholds of dissociative ionisation (of halomethanes, three hydrides and three carbonyls), ωB97M-V is off by a mean of 0.25 eV (2.1%), which passes the limit of 3% that was set beforehand, as do its trends. It had no case like this one, so this counts as unchecked.", "Vertical affinities and the other thresholds have no check of their own."], "check_of_the_search": "120 of these molecules, of up to 25 atoms, were drawn at random and calculated again from other starts, with twice the search. Of 63 main-group ones, 59 kept their ionisation energies and adiabatic affinity within 0.05 eV (about 0.5% of an ionisation energy), and in 1 a value changed by over 0.2 eV or only one search found the ion. Of 57 with a transition metal, 54 kept their ionisation energies and adiabatic affinity within 0.05 eV (about 0.5% of an ionisation energy), and in none a value changed by over 0.2 eV or only one search found the ion.", "check_in_a_second_code": "Psi4 1.11 repeated ωB97M-V's single points for 56 small molecules drawn at random, from its own first guess and with no search for the electronic state. Of 99 adiabatic ionisation energies and affinities, 88 agree within 0.02 eV (about 0.2% of an ionisation energy, or 1% of an affinity), and 9 differ by over 0.1 eV. In 8 of those Psi4's total energies are the higher, as they would be if it stopped in a higher state. The median difference is 0.3 meV. ", "doubts": ["Some of these results are doubtful; see the notes after them."], "ionisation": {"vertical_ionisation_energy": {"eV": {"ωB97M-V": 10.85, "PBE0-D3(BJ)": 10.58, "r²SCAN-D4": 10.36, "B2GP-PLYP-D3(BJ)": 11.22, "CCSD(T)": 10.78}, "agreement": "They agree on its sign, and span 0.86 eV (8% of ωB97M-V's).", "of_which_eV": {"spin–orbit": 0.0}}, "adiabatic_ionisation_energy": {"the_ion_is": "rearranged", "eV": {"ωB97M-V": 9.41, "PBE0-D3(BJ)": 9.52, "r²SCAN-D4": 9.62, "B2GP-PLYP-D3(BJ)": 10.32, "CCSD(T)": 9.49}, "agreement": "They agree on its sign, and span 0.91 eV (10% of ωB97M-V's).", "of_which_eV": {"zero-point": 0.0, "spin–orbit": 0.0}}, "the_ion's_relaxation_from_the_neutral's_structure_in_ωB97M-V_eV": -1.45, "the_orbital_that_is_emptied_in_ωB97M-V": {"percent_on": {"Cl 3p": 99}, "rms_radius_Å": 2.1, "note": "One of the two states is a broken-symmetry singlet, which can make this orbital too local.", "without_that_electron_it_is_a": "doublet"}, "notes": ["CrOCl4⁺ has 1 new Cl–Cl contact at a bonding distance (1.98 Å).", "A spectrum is unlikely to show the adiabatic value, since that form is so unlike the neutral, and a barrier may lie between them.", "In the search's def2-SVP, the lowest form with the neutral's bonds is a doublet 0.4 eV higher, which may not be a minimum."]}, "attachment": {"vertical_electron_affinity": {"eV": {"ωB97M-V": 4.26, "PBE0-D3(BJ)": 4.1, "r²SCAN-D4": 3.99, "B2GP-PLYP-D3(BJ)": 3.18, "CCSD(T)": 4.09}, "agreement": "They agree on its sign, and span 1.08 eV (25% of ωB97M-V's).", "of_which_eV": {"spin–orbit": 0.0}}, "adiabatic_electron_affinity": {"eV": {"ωB97M-V": 5.29, "PBE0-D3(BJ)": 5.08, "r²SCAN-D4": 5.01, "B2GP-PLYP-D3(BJ)": 5.18, "CCSD(T)": 5.32}, "agreement": "They agree on its sign, and span 0.31 eV (6% of ωB97M-V's).", "of_which_eV": {"zero-point": 0.01, "spin–orbit": 0.0}}, "anion's_vertical_detachment_energy": {"eV": {"ωB97M-V": 5.75, "PBE0-D3(BJ)": 5.24, "r²SCAN-D4": 4.94, "B2GP-PLYP-D3(BJ)": 6.04, "CCSD(T)": 5.64}, "agreement": "They agree on its sign, and span 1.10 eV (19% of ωB97M-V's).", "of_which_eV": {"spin–orbit": 0.0}}, "the_ion's_relaxation_from_the_neutral's_structure_in_ωB97M-V_eV": -1.03, "the_extra_electron's_orbital_in_the_relaxed_anion_in_ωB97M-V": {"percent_on": {"Cl 3p": 100}, "rms_radius_Å": 2.5, "without_that_electron_it_is_a": "triplet"}}, "breaking": {"a_threshold_is": "The least energy that an electron has to bring, for two parts at rest in their lowest forms. An ion can appear later than that, since no barrier or rate of breaking is calculated, and attachment happens only at the molecule's resonances, which aren't calculated either. A negative threshold means that the step gives out energy. To break a bond into neutrals or an ion pair, an electron usually has to excite the molecule first, which can take several eV more than the energy given. Only the breaks that are listed were calculated, and another, such as one within a ligand or the loss of H2 or HX, may need less.", "breaks": [{"parts": [{"species": "CrCl4", "name": "chromium tetrachloride", "spins": {"CrCl4": "triplet", "CrCl4⁺": "doublet", "CrCl4⁻": "quartet"}, "in_ωB97M-V_eV": {"adiabatic ionisation energy": 10.6, "adiabatic electron affinity": 4.32}}, {"species": "O", "name": "oxygen atom", "spins": {"O": "triplet", "O⁺": "quartet", "O⁻": "doublet"}, "in_ωB97M-V_eV": {"adiabatic ionisation energy": 13.79, "adiabatic electron affinity": 1.47}}], "thresholds": [{"bond dissociation energy at 0 K": "CrOCl4 → CrCl4 + O", "eV": {"ωB97M-V": 1.83, "PBE0-D3(BJ)": 1.94, "r²SCAN-D4": 2.49, "B2GP-PLYP-D3(BJ)": 2.31, "CCSD(T)": 2.34}, "agreement": "They agree on its sign, and span 0.66 eV (36% of ωB97M-V's).", "of_which_eV": {"zero-point": -0.1, "spin–orbit": 0.0}}, {"dissociative ionisation": "e⁻ + CrOCl4 → CrCl4⁺ + O + 2 e⁻", "eV": {"ωB97M-V": 12.43, "PBE0-D3(BJ)": 12.28, "r²SCAN-D4": 12.35, "B2GP-PLYP-D3(BJ)": 11.93, "CCSD(T)": 12.33}, "agreement": "They agree on its sign, and span 0.50 eV (4% of ωB97M-V's).", "of_which_eV": {"zero-point": -0.07, "spin–orbit": 0.0}, "dissociation_energy_of_CrOCl4⁺_into_these_in_ωB97M-V_eV": 3.02}, {"dissociative ionisation": "e⁻ + CrOCl4 → CrCl4 + O⁺ + 2 e⁻", "eV": {"ωB97M-V": 15.61, "PBE0-D3(BJ)": 15.77, "r²SCAN-D4": 16.18, "B2GP-PLYP-D3(BJ)": 15.96, "CCSD(T)": 15.84}, "agreement": "They agree on its sign, and span 0.57 eV (4% of ωB97M-V's).", "of_which_eV": {"zero-point": -0.1, "spin–orbit": 0.0}, "dissociation_energy_of_CrOCl4⁺_into_these_in_ωB97M-V_eV": 6.21}, {"dissociative attachment": "e⁻ + CrOCl4 → CrCl4⁻ + O", "eV": {"ωB97M-V": -2.49, "PBE0-D3(BJ)": -2.08, "r²SCAN-D4": -1.1, "B2GP-PLYP-D3(BJ)": -1.38, "CCSD(T)": -1.6}, "agreement": "They agree on its sign, and span 1.39 eV (56% of ωB97M-V's).", "of_which_eV": {"zero-point": -0.13, "spin–orbit": 0.0}, "dissociation_energy_of_CrOCl4⁻_into_these_in_ωB97M-V_eV": 2.8}, {"dissociative attachment": "e⁻ + CrOCl4 → CrCl4 + O⁻", "eV": {"ωB97M-V": 0.36, "PBE0-D3(BJ)": 0.58, "r²SCAN-D4": 1.0, "B2GP-PLYP-D3(BJ)": 0.93, "CCSD(T)": 0.94}, "agreement": "They agree on its sign, and span 0.64 eV (178% of ωB97M-V's).", "of_which_eV": {"zero-point": -0.1, "spin–orbit": 0.0}, "dissociation_energy_of_CrOCl4⁻_into_these_in_ωB97M-V_eV": 5.65}, {"ion pair": "e⁻ + CrOCl4 → CrCl4⁺ + O⁻ + e⁻", "eV": {"ωB97M-V": 10.96, "PBE0-D3(BJ)": 10.91, "r²SCAN-D4": 10.86, "B2GP-PLYP-D3(BJ)": 10.55, "CCSD(T)": 10.94}, "agreement": "They agree on its sign, and span 0.41 eV (4% of ωB97M-V's).", "of_which_eV": {"zero-point": -0.07, "spin–orbit": 0.0}}]}, {"parts": [{"species": "CrOCl3", "name": "trichlorooxochromium", "spins": {"CrOCl3": "doublet", "CrOCl3⁺": "singlet", "CrOCl3⁻": "triplet"}, "in_ωB97M-V_eV": {"adiabatic ionisation energy": 10.34, "adiabatic electron affinity": 4.62}}, {"species": "Cl", "name": "chlorine atom", "spins": {"Cl": "doublet", "Cl⁺": "triplet", "Cl⁻": "singlet"}, "in_ωB97M-V_eV": {"adiabatic ionisation energy": 12.99, "adiabatic electron affinity": 3.59}}], "thresholds": [{"bond dissociation energy at 0 K": "CrOCl4 → CrOCl3 + Cl", "eV": {"ωB97M-V": 0.55, "PBE0-D3(BJ)": 0.7, "r²SCAN-D4": 0.77, "B2GP-PLYP-D3(BJ)": 1.28, "CCSD(T)": 0.48}, "agreement": "They agree on its sign, and span 0.80 eV (145% of ωB97M-V's).", "of_which_eV": {"zero-point": -0.04, "spin–orbit": -0.04}}, {"dissociative ionisation": "e⁻ + CrOCl4 → CrOCl3⁺ + Cl + 2 e⁻", "eV": {"ωB97M-V": 10.89, "PBE0-D3(BJ)": 10.8, "r²SCAN-D4": 10.38, "B2GP-PLYP-D3(BJ)": 8.7, "CCSD(T)": 10.18}, "agreement": "They agree on its sign, and span 2.19 eV (20% of ωB97M-V's).", "of_which_eV": {"zero-point": -0.01, "spin–orbit": -0.04}, "dissociation_energy_of_CrOCl4⁺_into_these_in_ωB97M-V_eV": 1.48}, {"dissociative ionisation": "e⁻ + CrOCl4 → CrOCl3 + Cl⁺ + 2 e⁻", "eV": {"ωB97M-V": 13.54, "PBE0-D3(BJ)": 13.67, "r²SCAN-D4": 13.79, "B2GP-PLYP-D3(BJ)": 14.17, "CCSD(T)": 13.38}, "agreement": "They agree on its sign, and span 0.79 eV (6% of ωB97M-V's).", "of_which_eV": {"zero-point": -0.04, "spin–orbit": -0.01}, "dissociation_energy_of_CrOCl4⁺_into_these_in_ωB97M-V_eV": 4.13}, {"dissociative attachment": "e⁻ + CrOCl4 → CrOCl3⁻ + Cl", "eV": {"ωB97M-V": -4.06, "PBE0-D3(BJ)": -3.66, "r²SCAN-D4": -3.12, "B2GP-PLYP-D3(BJ)": -3.6, "CCSD(T)": -3.73}, "agreement": "They agree on its sign, and span 0.94 eV (23% of ωB97M-V's).", "of_which_eV": {"zero-point": -0.06, "spin–orbit": -0.04}, "dissociation_energy_of_CrOCl4⁻_into_these_in_ωB97M-V_eV": 1.23}, {"dissociative attachment": "e⁻ + CrOCl4 → CrOCl3 + Cl⁻", "eV": {"ωB97M-V": -3.03, "PBE0-D3(BJ)": -2.82, "r²SCAN-D4": -2.8, "B2GP-PLYP-D3(BJ)": -2.22, "CCSD(T)": -3.05}, "agreement": "They agree on its sign, and span 0.83 eV (27% of ωB97M-V's).", "of_which_eV": {"zero-point": -0.04, "spin–orbit": 0.0}, "dissociation_energy_of_CrOCl4⁻_into_these_in_ωB97M-V_eV": 2.26}, {"ion pair": "e⁻ + CrOCl4 → CrOCl3⁺ + Cl⁻ + e⁻", "eV": {"ωB97M-V": 7.31, "PBE0-D3(BJ)": 7.28, "r²SCAN-D4": 6.81, "B2GP-PLYP-D3(BJ)": 5.19, "CCSD(T)": 6.65}, "agreement": "They agree on its sign, and span 2.12 eV (29% of ωB97M-V's).", "of_which_eV": {"zero-point": -0.01, "spin–orbit": 0.0}}]}], "notes": ["In ωB97M-V the lowest dissociative ionisation here is e⁻ + CrOCl4 → CrOCl3⁺ + Cl + 2 e⁻, at 10.89 eV. It's the lowest in the other methods too.", "In ωB97M-V the lowest dissociative attachment here is e⁻ + CrOCl4 → CrOCl3⁻ + Cl, at -4.06 eV. It's the lowest in the other methods too."]}, "structures": [{"species": "CrOCl4", "spin": "singlet", "⟨S²⟩_in_ωB97M-V": 1.04, "starts_relaxed": {"by the learned potential": 16, "by DFT": 5}, "in_ωB97X-D3(BJ)": {"parts": [{"part": "Cr", "count": 1, "Hirshfeld_charge_e": 0.56, "Hirshfeld_spin": -1.06}, {"part": "O", "count": 1, "distances_Å": {"Cr–O": 1.5}, "Hirshfeld_charge_e": -0.17, "Hirshfeld_spin": 0.18}, {"part": "Cl", "count": 2, "distances_Å": {"Cr–Cl": 2.147}, "Hirshfeld_charge_e": -0.18, "Hirshfeld_spin": -0.05}, {"part": "Cl", "count": 2, "distances_Å": {"Cr–Cl": 2.292}, "Hirshfeld_charge_e": -0.01, "Hirshfeld_spin": 0.49}], "angles_degrees": {"Cl–Cr–Cl": [66, 90, 95, 143], "Cl–Cr–O": [106, 107, 108]}, "zero_point_energy_eV": 0.256, "harmonic_wavenumbers_cm⁻¹": "54 149 170 179 232 240 285 300 385 459 473 1207", "atoms_Å": "Cr 0.000 0.000 0.000; O -1.041 -0.802 -0.723; Cl 1.905 -0.724 -0.676; Cl 0.319 1.935 -1.186; Cl -1.036 1.834 0.899; Cl 0.171 -0.863 1.960"}}, {"species": "CrOCl4⁺", "spin": "doublet", "⟨S²⟩_in_ωB97M-V": 0.78, "starts_relaxed": {"by the learned potential": 22, "by DFT": 9}, "in_ωB97X-D3(BJ)": {"parts": [{"part": "Cr", "count": 1, "Hirshfeld_charge_e": 0.68, "Hirshfeld_spin": 0.98}, {"part": "O", "count": 1, "distances_Å": {"Cr–O": 1.5}, "Hirshfeld_charge_e": -0.13, "Hirshfeld_spin": -0.16}, {"part": "Cl", "count": 1, "distances_Å": {"Cr–Cl": 3.332}, "Hirshfeld_charge_e": 0.2, "Hirshfeld_spin": 0.01}, {"part": "Cl", "count": 1, "distances_Å": {"Cr–Cl": 2.06}, "Hirshfeld_charge_e": 0.0, "Hirshfeld_spin": 0.06}, {"part": "Cl", "count": 1, "distances_Å": {"Cr–Cl": 2.07}, "Hirshfeld_charge_e": -0.01, "Hirshfeld_spin": 0.11}, {"part": "Cl", "count": 1, "distances_Å": {"Cr–Cl": 2.289}, "Hirshfeld_charge_e": 0.25, "Hirshfeld_spin": 0.0}], "angles_degrees": {"Cl–Cr–Cl": [35, 86, 94, 105, 118, 130], "Cl–Cr–O": [86, 103, 115, 117]}, "zero_point_energy_eV": 0.257, "harmonic_wavenumbers_cm⁻¹": "53 72 106 123 154 209 250 347 487 563 576 1207", "atoms_Å": "Cr 0.000 0.000 0.000; O -0.550 -1.027 -0.945; Cl -2.544 -0.806 1.996; Cl 1.212 -0.679 1.521; Cl 0.464 1.818 -0.874; Cl -1.877 0.796 1.040"}}, {"species": "CrOCl4⁻", "spin": "doublet", "⟨S²⟩_in_ωB97M-V": 0.8, "starts_relaxed": {"by the learned potential": 22, "by DFT": 9}, "in_ωB97X-D3(BJ)": {"parts": [{"part": "Cr", "count": 1, "Hirshfeld_charge_e": 0.51, "Hirshfeld_spin": 1.15}, {"part": "O", "count": 1, "distances_Å": {"Cr–O": 1.506}, "Hirshfeld_charge_e": -0.23, "Hirshfeld_spin": -0.18}, {"part": "Cl", "count": 4, "distances_Å": {"Cr–Cl": 2.242}, "Hirshfeld_charge_e": -0.32, "Hirshfeld_spin": 0.01}], "angles_degrees": {"Cl–Cr–Cl": [86, 150, 151], "Cl–Cr–O": [104, 105]}, "zero_point_energy_eV": 0.251, "harmonic_wavenumbers_cm⁻¹": "46 179 181 196 216 266 275 276 368 425 429 1186", "atoms_Å": "Cr 0.000 0.000 0.000; O -0.104 -1.134 -0.986; Cl -1.149 -0.708 1.789; Cl 1.843 -0.439 1.193; Cl 1.226 1.550 -1.058; Cl -1.763 1.310 -0.437"}}], "notes_on_the_results": {"doubts": ["ωB97M-V is 0.90 eV from CCSD(T) for e⁻ + CrOCl4 → CrCl4⁻ + O (and over 0.35 eV for 4 more thresholds), so the main value is unsure.", "CCSD(T) is unsure, since its triples move it by 1.81 eV for e⁻ + CrOCl4 → CrCl4⁻ + O (and over 0.6 eV for 6 more thresholds).", "The double hybrid lies 1.68 eV outside the other functionals' range for e⁻ + CrOCl4 → CrOCl3⁺ + Cl + 2 e⁻ (and over 0.6 eV for the adiabatic ionisation energy, the vertical electron affinity and 1 more threshold). Either side may be wrong, as where one determinant describes a species badly.", "In ωB97M-V, CrOCl4 is a mixture of spins (⟨S²⟩ is 1.04, against 0.00 for a pure singlet), and no energy is corrected for that.", "In the reference determinant of CCSD(T), CrOCl4⁺ is a mixture of spins (⟨S²⟩ is 0.94, against 0.75 for a pure doublet), which makes CCSD(T) and B2GP-PLYP-D3(BJ) less sure.", "In the reference determinant of B2GP-PLYP-D3(BJ), CrOCl4⁻ is a mixture of spins (⟨S²⟩ is 1.19, against 0.75 for a pure doublet), which makes B2GP-PLYP-D3(BJ) less sure.", "In the reference determinant of B2GP-PLYP-D3(BJ), CrCl4⁺ is a mixture of spins (⟨S²⟩ is 0.99, against 0.75 for a pure doublet), which makes B2GP-PLYP-D3(BJ) less sure.", "In the reference determinant of B2GP-PLYP-D3(BJ), CrOCl3 is a mixture of spins (⟨S²⟩ is 1.31, against 0.75 for a pure doublet), which makes B2GP-PLYP-D3(BJ) less sure.", "In ωB97M-V, CrOCl4⁺ at the neutral's structure is a mixture of spins (⟨S²⟩ is 1.74, against 0.75 for a pure doublet), and no energy is corrected for that.", "In the reference determinant of CCSD(T), CrOCl4⁻ at the neutral's structure is a mixture of spins (⟨S²⟩ is 1.46, against 0.75 for a pure doublet), which makes CCSD(T) and B2GP-PLYP-D3(BJ) less sure.", "In B2GP-PLYP-D3(BJ), CrOCl4⁻ at the neutral's structure slid away from the electronic state that it started in.", "In the reference determinant of CCSD(T), CrOCl4 at the anion's structure is a mixture of spins (⟨S²⟩ is 2.19, against 2.00 for a pure triplet), which makes CCSD(T) and B2GP-PLYP-D3(BJ) less sure."]}, "run_times": ["search over shapes, conformers and spins, with the learned potential OrbMol-v2, 2 runs (5 to 6 atoms): 17 to 21 s each on 4 vCPUs (AMD EPYC).", "ωB97X-D3(BJ) relaxations of a neutral species, with its vibrations, and its single points in four functionals and with spin–orbit coupling, and its ions at that structure, its Hartree–Fock orbitals and its dipole in small fields, in PySCF (6 atoms): 1,490 s on 8 vCPUs (AMD EPYC).", "CCSD(T) in a quadruple-zeta basis, in PySCF, 6 runs (6 atoms): 2,661 to 9,165 s each on 32 vCPUs (AMD EPYC).", "search over the ions' shapes, conformers and spins, with the learned potential OrbMol-v2, 3 runs (5 to 6 atoms): 21 to 39 s each on 4 vCPUs (AMD EPYC).", "ωB97X-D3(BJ) relaxations of a cation, with its vibrations, and its single points in four functionals and with spin–orbit coupling, in PySCF (6 atoms): 1,509 s on 8 vCPUs (AMD EPYC).", "ωB97X-D3(BJ) relaxations of an anion, with its vibrations, and its single points in four functionals and with spin–orbit coupling, in PySCF (6 atoms): 2,168 s on 8 vCPUs (AMD EPYC).", "ωB97X-D3(BJ) relaxations of a neutral species, with its vibrations, and its single points in four functionals and with spin–orbit coupling, and its ions at that structure, its Hartree–Fock orbitals and its dipole in small fields, in PySCF, 4 runs (1 to 5 atoms): 20 to 1,569 s each on 4 vCPUs (AMD EPYC, Intel Xeon).", "CCSD(T) in a quadruple-zeta basis, in PySCF, 12 runs (5 atoms): 247 to 4,794 s each on 16 vCPUs (AMD EPYC, Intel Xeon).", "ωB97X-D3(BJ) relaxations of a cation, with its vibrations, and its single points in four functionals and with spin–orbit coupling, in PySCF, 4 runs (1 to 5 atoms): 7 to 2,258 s each on 4 vCPUs (AMD EPYC, Intel Xeon).", "ωB97X-D3(BJ) relaxations of an anion, with its vibrations, and its single points in four functionals and with spin–orbit coupling, in PySCF, 4 runs (1 to 5 atoms): 10 to 1,583 s each on 4 vCPUs (AMD EPYC).", "CCSD(T) in a quadruple-zeta basis, in PySCF, 6 runs (1 atoms): 5 to 10 s each on 4 vCPUs (AMD EPYC).", "a repeat of two charges' ωB97M-V single points, for the orbital between them, in PySCF, 2 runs (6 atoms): 177 to 197 s each on 8 vCPUs (AMD EPYC)."]}